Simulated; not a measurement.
{"property": "adsorption energy", "adsorbate": "MoF6", "adsorbate_name": "molybdenum hexafluoride", "adsorbate_formula": "F6Mo", "surface": "bare Cu(111)", "series": ["Adsorption of compounds of Mo on bare Cu(111), changing the ligands", "Adsorption of the compounds MF6 on bare Cu(111), changing the central atom M", "Adsorption of MoF6 on the close-packed faces of bare metals, changing the metal", "Adsorption of MoF6 on the metals, nitrides and oxides that meet in selective deposition, changing the surface"], "definition": "The energy of the slab with one adsorbate, less those of the relaxed clean slab and the free adsorbate, so that a negative one means binding. It has no zero-point, thermal or spin–orbit term.", "method": "Plane-wave PAW DFT, with a dipole correction and Gaussian smearing of 0.2 eV, extrapolated to none. r²SCAN+rVV10 relaxed the slabs at a cutoff of 570 eV with a shifted 2×2 mesh, and their energies are single points with a shifted 4×4 mesh. rev-vdW-DF2 and vdW-DF2 each relaxed the lowest structure and its references again, with no search of its own (so a looser form may be lower in it) and with the slab scaled to its own lattice, at 510 eV (570 for vdW-DF2). The free adsorbate is in a box, at Γ with 0.01 eV of smearing. The DFT code's cutoffs are the middle of a smooth edge, and its single points have its search for lower electronic states. Its runs with the adsorbate are spin-polarised, with a free moment.", "slab": "The slab was cut from the bulk crystal, with 4 atomic layers. The lowest 2 are held at the bulk's places. Its cell has 64 Cu, and one adsorbate on one side, which is 1.14 per nm².", "search": "The learned potential PET-MAD with D3 and another learned potential proposed poses from 240 starts and 72 further moves. DFT took a few steps in 10 trials, and went on to relax 2. The search was for the whole molecule, and didn't look for its reactions, whose products may lie much lower. Starts were put in contact, so a barrier may lie between the gas and a structure here.", "known_errors": "Against 16 measured energies of NH₃ and small organic molecules on Cu, Ag, Au and Pt, r²SCAN+rVV10 failed our check. It missed them by 0.22 eV on average (31% of their mean), always binding too strongly, and changes between like cases by 0.22 eV (42%). The other methods' errors in the energies were 11% in rev-vdW-DF2, 34% in vdW-DF2 and 55% in RPBE (4 cases). None of those adsorbates had F or Mo. Against the RPA on its own structures, on Cu, Ru, Mo and TiN, r²SCAN+rVV10 bound molecules more strongly by 0.42 eV on average (44%, in 38 cases), and atoms and radicals by 0.45 eV (12%, in 17). rev-vdW-DF2 did so by 21% and 13%. In 70 random cases, two searches that were at least as thorough as this one differed by over 0.05 eV in five (by up to 1.2 eV, or about 50%), and in a sixth only one of them found a minimum with the molecule whole. So a lower structure is missed in a few per cent or more. In 25 cases, 1.3 to 2 times the area moved the energy by 0.02 eV on average (1%), and 0.19 at most. On ten metallic faces two more held layers moved CO's and O's energies by 0.06 eV on average (2%), and by 0.13 at most.", "adsorption_energy_eV": {"r²SCAN+rVV10": -1.55, "rev-vdW-DF2": -0.93, "vdW-DF2": -1.31}, "agreement": "The 3 functionals agree on the sign. They span 0.62 eV, or 40% of r²SCAN+rVV10's value.", "log10_of_the_desorption_rate_per_s": {"about": "Only an estimate, which takes the binding energy for the barrier. Its prefactor of 1e16 per second is assumed, and could be off by two or three powers of ten. Each 0.1 eV of error in the energy is about another, and r²SCAN+rVV10 mostly binds too strongly, so the true rate is probably higher, and may lie outside the range. A reaction may come first.", "150 °C": {"r²SCAN+rVV10": -2, "range_over_the_functionals": [-2, 5]}, "300 °C": {"r²SCAN+rVV10": 2, "range_over_the_functionals": [2, 8]}}, "in_r²SCAN+rVV10": {"geometry": {"about": "A bond here is a distance within 0.4 Å of the sum of two covalent radii, or 0.3 Å with H.", "binding": "3 of its F are each bonded to 1 Cu of the surface.", "bonds_to_the_surface": {"adsorbate F (which had bonds to 1 Mo) to surface Cu": {"ang": [2.05, 2.07, 2.07], "bond_index_ICOBI": [0.1, 0.09, 0.09]}}, "height_of_its_lowest_F_over_the_outermost_Cu_ang": 2.1, "its_most_changed_bonds_free_and_adsorbed_ang": {"Mo–F": [[1.829, 1.983], [1.829, 1.959], [1.829, 1.959], [1.829, 1.857]]}, "largest_move_in_the_slab_but_for_H_ang": {"Cu": 0.06}, "shortest_distance_to_its_periodic_images_ang": 7.13}, "parts_of_the_energy_eV": {"straining_the_slab": 0.06, "straining_the_adsorbate": 0.95, "joining_the_two_in_those_shapes": -2.56}, "rVV10's_term_within_the_whole_eV": -0.35, "bader_charges_e": {"net_on_the_adsorbate's_atoms": -0.95, "at_its_closest_bonds_before_and_after": {"adsorbate F (which had bonds to 1 Mo)": [-0.54, -0.71], "surface Cu": [-0.03, 0.18]}}, "dipole_of_the_free_adsorbate_debye": 0.0, "work_function_clean_and_covered_eV": [4.93, 5.92], "d_band_centre_of_the_clean_site_from_the_fermi_level_eV": {"Cu": -2.61}, "moments_muB": {"free_adsorbate": 0.0, "clean_slab": 0.0, "slab_with_the_adsorbate": 1.09, "of_which_on_the_adsorbate_by_hirshfeld": 1.07}, "structure": {"about": "In Å, from the slab's nearest atom, with z along the outward normal.", "cell_ang": [[10.07, 0.0, 0.0], [-5.035, 8.721, 0.0], [0.0, 0.0, 27.0]], "adsorbate": ["Mo -1.26 -0.73 3.32", "F 0.05 0.04 2.05", "F -2.53 -1.48 4.45", "F -1.34 -2.24 2.06", "F -2.61 -0.06 2.06", "F 0.10 -1.64 4.13", "F -1.39 0.90 4.14"], "nearest_atoms_of_the_slab": ["Cu 0.00 0.00 0.00", "Cu -1.29 -2.23 0.00", "Cu -2.57 0.00 0.00", "Cu 1.24 2.19 -0.07", "Cu 2.51 -0.02 -0.07", "Cu -5.09 -0.02 -0.07", "Cu -2.56 -4.39 -0.07", "Cu -3.84 -2.21 -0.07", "Cu -0.02 -4.39 -0.07", "Cu -1.29 2.20 -0.07", "Cu -3.81 2.18 -0.07", "Cu 1.26 -2.21 -0.07"]}}, "as_the_other_functionals_relaxed_it": {"rev-vdW-DF2": {"lattice_longer_by_percent": 1.3, "bond_from_its_F_to_Cu_ang": 2.15}, "vdW-DF2": {"lattice_longer_by_percent": 5.4, "bond_from_its_F_to_Cu_ang": 2.15}}, "orbital_levels_from_the_vacuum_eV": {"about": "An empty level within 1.2 eV of the vacuum is left out.", "r²SCAN+rVV10": {"free_adsorbate": {"highest_filled": -11.13, "lowest_empty": -6.26}}}, "runs_below": "They are those on the slab with its adsorbate, and any that ran out of memory. The references' had like inputs, and are left out with their warnings. The first steps were stopped after six on purpose, which the DFT code can call a failure.", "run_times": ["relaxations with a learned potential, and not DFT, 2 runs (71 atoms): 2 to 25 s each on one shared H100.", "anneals by molecular dynamics, and relaxations with a learned potential, and not DFT (71 atoms): 52 s on one shared H100.", "search for poses with the learned potential PET-MAD-S 1.6.0 and D3 (71 atoms): 1,044 s on 16 vCPUs (AMD EPYC).", "r²SCAN+rVV10 first steps from several poses in the DFT code, 3 runs (71 atoms): 270 to 605 s each on 8 vCPUs (AMD EPYC).", "r²SCAN+rVV10 relaxation, 3 runs (71 atoms): 124 to 811 s each on 8 vCPUs (AMD EPYC).", "r²SCAN+rVV10 single point, 2 runs (71 atoms): 589 to 956 s each on 32 vCPUs (AMD EPYC).", "rev-vdW-DF2 relaxation (71 atoms): 307 s on 8 vCPUs (AMD EPYC).", "rev-vdW-DF2 single point (71 atoms): 165 s on 32 vCPUs (AMD EPYC).", "vdW-DF2 relaxation (71 atoms): 424 s on 8 vCPUs (AMD EPYC).", "vdW-DF2 single point (71 atoms): 315 s on 32 vCPUs (AMD EPYC)."]}